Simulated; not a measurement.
{"material": "perovskite SrTiO₃, as a (111) film clamped to the lattice of SrRuO₃", "wanted": "its permittivity, soft modes and gap, as a capacitor's dielectric", "series": ["perovskite SrTiO₃, as a (hkl) film clamped to the lattice of SrRuO₃: the film's plane changes", "perovskite SrTiO₃, as a (111) film clamped to the lattice of an electrode: the electrode changes", "perovskite ATiO₃, as a (111) film clamped to the lattice of SrRuO₃: A changes"], "method": "Plane-wave PAW DFT in VASP 6.6.1 (a patched build, r10), at 0 K and without spin, in a neutral periodic cell, Sr₄Ti₄O₁₂. It has a cutoff of 600 eV, mostly the GW potentials, a correction for Pulay stress, and 16 k-points, moved a quarter of a step off Γ. The learned potential PET-MAD searched for distortions from 33 shaken starts, and PBEsol relaxed its lowest 3 minima and went on from the lowest. Each functional relaxed the atoms and the lattice itself, and went on downhill wherever a vibration at Γ was unstable, alone or with a strain, whose stiffness was taken from the learned potential. So only distortions with this cell's period were tried. The film is a bulk cell with no surfaces, which can stretch and shear out of its plane. Its strain is counted from the stress-free cell's lattice in the same functional, made cubic at its own volume, and is positive in tension. The electrode gives only its lattice, which is relaxed in that functional without spin. The misfit is between the two crystals' lattices, each averaged to its ideal phase's symmetry. Force constants are by central differences: along all 57 directions in PBEsol, and along the soft and polar ones (12 in r²SCAN+rVV10 and 17 in the LDA) in the others, with PBEsol's between the rest. Optical permittivities and Born charges are by perturbation theory, which VASP doesn't have for meta-GGAs. So each permittivity that is labelled r²SCAN+rVV10 has that functional's structure and forces, but PBEsol's optical part and Born charges on that structure. For fields of 1 MV/cm, the atoms are relaxed at fixed strain under the field's forces on their zero-field Born charges, with the symmetry that the field leaves. Gaps are on a finer mesh through Γ. A hybrid's is for the r²SCAN+rVV10 structure, as PBEsol's gap there plus the hybrid's change from it on a coarse mesh. The dielectric-dependent hybrid is PBE0 with its share of exact exchange set to 1 over PBEsol's mean optical permittivity there.", "definitions": "Permittivities are relative and at fixed strain, for one domain with classical ions at 0 K, and have no part from moving walls, hopping defects or carriers. a, b and c are the conventional axes of the ideal perovskite structure, as this cell deforms them. Where it shears them, values along a, b and c are along the three perpendicular directions that lie nearest to them. A mean is a third of the trace. A numerical range is for every force constant being 0.1 eV/Å² stiffer or softer, and a permittivity is given as over a value where a direction that carries a dipole is too flat to resolve. The permittivity between two fields is the change in electric displacement over the change in field, each applied to the relaxed cell. An axis's soft mode is the lowest transverse vibration that gives at least a tenth of the ions' permittivity along it, or else the one that gives most. Where several give about a tenth, a slight change in the forces can change which that is. Even with no strain, a film's plane can split equal vibrations, and so their share. A negative frequency is an imaginary one. A polar distortion is one that allows a polarisation which the ions on their ideal sites wouldn't, and may be only a dopant's off-centring. Shifts are from the nearest ideal sites, less the anions' mean shift. Their polarisation has no part from the electrons, and includes that of the atoms that move around a dopant or vacancy, which isn't ferroelectricity. Space groups hold within 0.012 Å, and coordinations are Hoppe's effective ones. A cell's framework is the bonds of the cations on Ti's sites, up to 1.3 times each one's mean length. The cell counts as its phase while it keeps most of the ideal framework's bonds, gains few others, and keeps roughly its shape, so it may be tilted, distorted, or rebuilt around a dopant.", "known_errors": ["Against measurements, where the first method is judged by marks that were set beforehand. In these checks alone, a cell with any polar distortion counts as having a 1/ε of 0, since none of the measured crystals is ferroelectric.", "1/ε of titanates and KTaO₃ at room temperature, in r²SCAN+rVV10, PBEsol and the LDA: 5 values are off by a mean 46%, 61% and 32%, or with signs −43%, −61% and −12% (mark 20%). That misses. Scored again afterwards, with each polar cell's own permittivity: 5 values are off by a mean 36%, 42% and 32%, or with signs −33%, −41% and −12%.", "1/ε of rutile, titanates and BaZrO₃ under 50 K, in r²SCAN+rVV10, PBEsol and the LDA: 6 values are off by a mean 32%, 49% and 31%, or with signs −27%, −49% and −2.7% (mark 20%). That misses.", "1/ε between undoped oxides or their axes, in r²SCAN+rVV10, PBEsol and the LDA: 20 changes are off by 23%, 24% and 26% of their mean size (mark 50%); the sign is right in 20, 20 and 20 of 20 (mark 80%). That passes. Scored again afterwards, with each polar cell's own permittivity: 20 changes are off by 24%, 26% and 26% of their mean size; the sign is right in 20, 19 and 20 of 20.", "Whether a crystal, alloy or strained film is ferroelectric when cold, in r²SCAN+rVV10, PBEsol and the LDA: it's right in 17, 15 and 17 of 19 (mark 80%). That passes.", "Anatase's soft mode under strain, with no measurement on strained rutile, in r²SCAN+rVV10, PBEsol and the LDA: 3 changes are off by 113%, 121% and 62% of their mean size (mark 50%); the sign is right in 3, 3 and 3 of 3 (mark 100%). That misses.", "SrTiO₃'s permittivity between ±1 MV/cm at room temperature, from a fit that is probably extrapolated, and which of two directions in rutile a field lowers more, in r²SCAN+rVV10, PBEsol and the LDA: 1 value is off by 39%, 54% and 17%, or with signs 39%, 54% and 17% (mark 30%); the sign is right in 1, 1 and 1 of 1 (mark 100%). That misses.", "Undoped oxides' soft modes at room temperature, in r²SCAN+rVV10, PBEsol and the LDA: 11 values are off by a mean 17%, 27% and 15%, or with signs −14%, −27% and −9% (mark 15%). That misses.", "Lattice constants from rutile to RuO₂, IrO₂ and SnO₂, in r²SCAN+rVV10, PBEsol and the LDA: 6 changes are off by 10%, 17% and 16% of their mean size (mark 20%); the sign is right in 6, 6 and 6 of 6 (mark 100%). That passes.", "Undoped oxides' lattice constants at room temperature, in r²SCAN+rVV10, PBEsol and the LDA: 12 values are off by a mean 0.2%, 0.3% and 1.2%, or with signs −0.2%, −0.3% and −1.2% (mark 0.5%). That passes.", "Undoped oxides' optical permittivity, which for the first method is PBEsol's on its structure, in r²SCAN+rVV10, PBEsol and the LDA: 7 values are off by a mean 15%, 16% and 15%, or with signs 15%, 16% and 15% (mark 10%). That misses.", "Undoped oxides' gaps, mostly optical ones, in HSE06, the dielectric-dependent hybrid, r²SCAN+rVV10, PBEsol and the LDA: 18 values are off by a mean 8%, 6%, 29%, 42% and 40%, or with signs −2.6%, 3.0%, −29%, −42% and −40% (mark 10%); 11 changes are off by 38%, 20%, 38%, 48% and 43% of their mean size (mark 50%); the sign is right in 10, 11, 10, 9 and 10 of 11 (mark 80%). That passes.", "Undoped SrTiO₃ is slightly ferroelectric here in r²SCAN+rVV10 and PBEsol, but not in the LDA, so a change that undoes this can raise its permittivity. The real crystal isn't polar even when cold, because of its ions' quantum motion, which is left out here.", "A ferroelectric cell's permittivity is that of one frozen domain. So a dopant or strain that makes it more polar can lower it here, and yet raise it at room temperature, by bringing the Curie point nearer. No such permittivity has a check against measurements.", "A finer k-mesh moved a soft mode's force constant by up to 0.1 eV/Å² in rutile, anatase and SrTiO₃, which is about 3% of a permittivity of 100, and 30% of one of 1,000. Equivalent axes can differ by as much. Four cases were repeated whole on finer meshes, which moved their gaps by under 1%.", "In the first 63 repeats in Quantum ESPRESSO, with other potentials, PBEsol's 1/ε differed by a median 3%. Soft crystals differed more: KTaO₃'s permittivity was about 330 here and 2,500 there, and BaO's 109 and 75.", "The learned potential slightly favours polar forms. Of the first 135 cells that were searched again from another seed, two ended lower, by 1 and 4 meV per formula unit. "], "doubts": ["Some of these results are doubtful; see the notes after them."], "principal_static_permittivities": {"r²SCAN+rVV10": [240, 620, 640], "PBEsol": [146, 317, 317]}, "its_share_of_the_ions'_permittivity": {"r²SCAN+rVV10": [0.21, 0.21, 0.23], "PBEsol": [0.27, 0.27, 0.27]}, "the_cell's_lowest_and_highest_optical_vibration_per_cm": {"PBEsol": [32, 819]}, "gap_eV": {"r²SCAN+rVV10": 2.41, "PBEsol": 2.13, "HSE06": 3.53, "dielectric-dependent hybrid": 3.45}, "dielectric-dependent_hybrid's_share_of_exact_exchange": 0.16, "space_group": {"r²SCAN+rVV10": "Cc, with a polar distortion", "PBEsol": "R3c, with a polar distortion", "LDA": "C2/c"}, "a_b_c_A": {"r²SCAN+rVV10": [3.903, 3.903, 3.903], "PBEsol": [3.895, 3.895, 3.895]}, "angles_deg": {"r²SCAN+rVV10": [90.2, 90.2, 90.2], "PBEsol": [90.1, 90.1, 90.1]}, "volume_per_formula_unit_A3": {"r²SCAN+rVV10": 59.44, "PBEsol": 59.1}, "polarisation_of_the_ions'_shifts_by_formal_charges_uC_per_cm2": {"r²SCAN+rVV10": 10.1, "PBEsol": 14.0}, "as_a_film": {"electrode's_a_A": {"r²SCAN+rVV10": [3.91], "PBEsol": [3.9]}, "strain_of_a_that_sets_the_plane_percent": {"r²SCAN+rVV10": [0.32], "PBEsol": [0.19]}, "energy_over_the_stress-free_cell_meV_per_formula_unit": {"r²SCAN+rVV10": 1.3, "PBEsol": 0.3}}, "what_explains_them_in_r²SCAN+rVV10": {"by_element": {"Sr": {"shortest_bond_A": 2.648, "coordination": 11.6, "largest_shift_A": 0.05}, "Ti": {"shortest_bond_A": 1.915, "coordination": 5.9, "largest_shift_A": 0.07}, "O": {"largest_shift_A": 0.12}}, "framework's_bonds": {"ideal": 24, "lost": 0, "new": 0}, "valence_edge": {"elements'_shares": {"O": 0.98}}, "conduction_edge": {"elements'_shares": {"Ti": 0.93}}}, "wholly_in_r²SCAN+rVV10": {"method": "The same structure and force constants, with r²SCAN+rVV10's own optical permittivity and Born charges, from finite fields on a k-mesh of their own. In tests in PBEsol, such meshes made the optical permittivity 2 to 3% too low."}, "a_further_search": "A search three times as long as the first, from another seed, ended no more than 0.5 meV per formula unit lower in PBEsol.", "r²SCAN+rVV10_structure": {"cell_A": [[3.896, 3.896, -0.014], [3.91, -3.91, 0.0], [0.014, 0.014, -7.805]], "fractional_positions": {"Sr": "0.9959 0.0001 0.5021; 0.9959 0.9999 0.0021; 0.4959 0.4999 0.5021; 0.4959 0.5001 0.0021", "Ti": "0.9936 0.4999 0.7534; 0.9936 0.5001 0.2534; 0.4936 0.0001 0.7534; 0.4936 0.9999 0.2534", "O": "0.0034 0.5213 0.4981; 0.0034 0.4787 0.9981; 0.2445 0.2408 0.7376; 0.5034 0.9787 0.4981; 0.2626 0.2589 0.2589; 0.5034 0.0213 0.9981; 0.2626 0.7411 0.7589; 0.2445 0.7592 0.2376; 0.7445 0.2592 0.7376; 0.7626 0.7589 0.7589; 0.7626 0.2411 0.2589; 0.7445 0.7408 0.2376"}}, "notes_on_the_results": {"doubts": ["In the LDA a vibration that carries a dipole is so soft that the static permittivity normal to the film is uncertain by more than 20%.", "The functionals differ more than twofold on the static permittivity normal to the film.", "The cell has a polar distortion in r²SCAN+rVV10 and PBEsol but not in the LDA, so their static permittivities lie on opposite sides of a polar instability.", "In r²SCAN+rVV10 and PBEsol a field of 1 MV/cm seems to switch the cell to another polarisation or form, which may even lie slightly lower, so the permittivity between the fields includes that jump, and may not be reversible.", "In r²SCAN+rVV10 and PBEsol the cell is polar, so its permittivity may be a frozen ferroelectric's, and far from that at room temperature.", "In the LDA a vibration is so flat that the space group, and the directions of any tilts or polarisation, aren't settled."]}, "run_times": ["a search with the learned potential PET-MAD, 4 runs (20 atoms): 105 to 157 s each on 16 vCPUs (AMD EPYC).", "PBEsol relaxation in VASP, 11 runs (20 atoms): 125 to 1,332 s each on 16 vCPUs (AMD EPYC, Intel Xeon).", "PBEsol forces on displaced atoms in VASP, 4 runs (20 atoms): 684 to 1,289 s each on 16 vCPUs (AMD EPYC, Intel Xeon).", "r²SCAN+rVV10 relaxation in VASP, 4 runs (20 atoms): 293 to 2,132 s each on 16 vCPUs (AMD EPYC, Intel Xeon).", "PBEsol permittivity and Born charges by perturbation theory in VASP, 3 runs (20 atoms): 724 to 1,308 s each on 16 vCPUs (AMD EPYC).", "r²SCAN+rVV10 forces on displaced atoms in VASP, 6 runs (20 atoms): 487 to 840 s each on 16 vCPUs (AMD EPYC).", "r²SCAN+rVV10 relaxation under constant forces in VASP, 4 runs (20 atoms): 1,188 to 1,495 s each on 16 vCPUs (AMD EPYC, Intel Xeon).", "r²SCAN+rVV10 levels on a fine mesh in VASP (20 atoms): 323 s on 16 vCPUs (AMD EPYC).", "PBEsol relaxation under constant forces in VASP, 2 runs (20 atoms): 301 to 884 s each on 16 vCPUs (AMD EPYC).", "PBEsol levels on a fine mesh in VASP, 3 runs (20 atoms): 115 to 176 s each on 16 vCPUs (AMD EPYC, Intel Xeon).", "LDA relaxation in VASP, 3 runs (20 atoms): 556 to 1,963 s each on 16 vCPUs (AMD EPYC).", "LDA forces on displaced atoms in VASP, 4 runs (20 atoms): 135 to 659 s each on 16 vCPUs (AMD EPYC).", "LDA permittivity and Born charges by perturbation theory in VASP (20 atoms): 545 s on 16 vCPUs (AMD EPYC).", "LDA relaxation under constant forces in VASP (20 atoms): 480 s on 16 vCPUs (AMD EPYC).", "LDA levels on a fine mesh in VASP (20 atoms): 216 s on 16 vCPUs (AMD EPYC).", "HSE06 single point in VASP, 2 runs (20 atoms): 371 to 457 s each on 32 vCPUs (AMD EPYC).", "dielectric-dependent hybrid single point in VASP (20 atoms): 397 s on 32 vCPUs (AMD EPYC).", "r²SCAN+rVV10 permittivity and Born charges in finite fields in VASP (20 atoms): 1,025 s on 32 vCPUs (Intel Xeon)."]}